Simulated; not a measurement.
{"series": "Scattering at the faces of Ir (fcc), with one adsorbed Ta in the cell", "what_changes": "the face", "about": "These values are gathered from the members' own records, and the series may have further members that aren't given here. A pair of members is compared in the methods that have both. The methods disagree on it if two put it in opposite orders, each by more than any stated margin, and it's otherwise too close to tell if one is within that margin. Signs are counted likewise. A percentage is null where the mean size is within the margin. Agreement between methods doesn't show that they're right.", "quantities": [{"quantity": "the defect's cross-section, in Å²", "methods_and_checks": ["Plane-wave PAW DFT in the DFT code gave the probabilities with which the face reflects each Bloch state at the Fermi level of a half-infinite crystal into each other one. Boltzmann's equation then gave what that costs a current along the face, with the crystal's own band velocities and one mean free path for all states. Nothing is fitted. Structures were relaxed in r²SCAN (with rVV10 under a sheet), in cells about 1 nm wide, but for steps and ordered layers. A learned potential first relaxed any defects and roughness, and annealed or melted any cover that was laid at random, which may have ordered. All methods share those structures. Faces and their endings were chosen by their geometry, and not by their energies. drift_lost is 0 for a face that keeps every electron's velocity along it, and 1 for a diffuse one, and it passes 1 where electrons are turned back. One minus it is the specularity that gives a thick film the same resistivity under Fuchs' boundary condition on this crystal's own Fermi surface. That isn't the one that the free-electron formula would fit, nor the share that keeps its wavevector. The added resistivity times the thickness is for one such face on a film that is much thicker than the mean free path, and doesn't depend on that path. Both are means over the current's directions in the face, unless one is named. A point defect's cross-section is the rise in drift_lost over the flat bare face's, times the area for each defect. The atoms are frozen. Left out are roughness on scales beyond the cell, any conduction by surface states or by a covering layer itself, collisions while an electron lingers at the face, and a thin film's own quantised bands. This method missed its lab check. The main method differed from 14 measured rises in resistivity of thin single-crystal films, of 6 elemental metals, by a factor of 1.8 on average (all too low), with a guessed roughness or cover and the other face diffuse. In the one magnet it was over fourfold too low. It differed from 12 measured effects of covering or roughening a face by a factor of 2.0 on average, and on differences between one metal's covers did hardly better than predicting none. Nearly all of those measurements are from one laboratory. No compound has a firm check. Earlier calculations of scattering at faces missed too. For adsorbates in eight small cells, a cutoff of 570 eV, a thicker slab and a denser self-consistent mesh each moved drift_lost by at most 1.5%, four times the summed k-points by at most 3% (but one bare face's by 7%), and a deeper and finer relaxation by at most 6%. Cells 1.5 times as wide moved it by at most 3% for four rough faces and by +13% for an oxidised one, and raised four lone adsorbates' cross-sections by 0 to 23%. A smearing of 0.2 eV can itself change a face's reflections. Quantum wave packets, in tight-binding models fitted to DFT, were run on wide unrelaxed films 4 to 10 nm thick, with a lifetime of 15 fs. Their rise over the bulk's resistivity was the following multiple of this model's for the same finite film: 1.07 to 1.4 for rough Cu(111) and Cu(100), 1.4 to 1.6 for rough Rh(111), 1.6 to 2.4 for rough Mo(100), 0.8 to 0.9 for flat Cu(111), 1.2 to 1.3 for flat Rh(111), and 1.6 to 1.9 for flat Mo(100). On flat Cu(100) they gave a rise of 2 to 4%, where this model gives under 0.5%."], "members": [{"member": "Ir(111)", "note": "It has one in each 102 Å².", "r²SCAN": 22.5, "PBEsol": 20.1, "LAK": 25.6, "PBEsol+SOC": 22.4}, {"member": "Ir(100)", "note": "It has one in each 118 Å².", "r²SCAN": 21.7, "PBEsol": 21.8, "LAK": 21.4, "PBEsol+SOC": 24.4}], "agreement": {"margin": 1.5, "all methods": {"on_each_member's_sign": {"agree": 2, "disagree": 0}, "on_each_pair's_order": {"agree": 0, "disagree": 1}}, "PBEsol against r²SCAN": {"on_each_member's_sign": {"agree": 2, "disagree": 0}, "on_each_pair's_order": {"agree": 0, "disagree": 0, "too_close_to_tell": 1}, "mean_difference": -1.15, "mean_absolute_difference_as_percent_of_the_mean_size": 5.7, "mean_absolute_difference_in_changes_between_members_as_percent_of_their_mean_size": null}, "LAK against r²SCAN": {"on_each_member's_sign": {"agree": 2, "disagree": 0}, "on_each_pair's_order": {"agree": 0, "disagree": 0, "too_close_to_tell": 1}, "mean_difference": 1.4, "mean_absolute_difference_as_percent_of_the_mean_size": 7.7, "mean_absolute_difference_in_changes_between_members_as_percent_of_their_mean_size": null}, "PBEsol+SOC against r²SCAN": {"on_each_member's_sign": {"agree": 2, "disagree": 0}, "on_each_pair's_order": {"agree": 0, "disagree": 0, "too_close_to_tell": 1}, "mean_difference": 1.3, "mean_absolute_difference_as_percent_of_the_mean_size": 6.3, "mean_absolute_difference_in_changes_between_members_as_percent_of_their_mean_size": null}}}, {"quantity": "the rise in resistivity times thickness for one defect on each nm², in µΩ cm nm", "methods_and_checks": ["Plane-wave PAW DFT in the DFT code gave the probabilities with which the face reflects each Bloch state at the Fermi level of a half-infinite crystal into each other one. Boltzmann's equation then gave what that costs a current along the face, with the crystal's own band velocities and one mean free path for all states. Nothing is fitted. Structures were relaxed in r²SCAN (with rVV10 under a sheet), in cells about 1 nm wide, but for steps and ordered layers. A learned potential first relaxed any defects and roughness, and annealed or melted any cover that was laid at random, which may have ordered. All methods share those structures. Faces and their endings were chosen by their geometry, and not by their energies. drift_lost is 0 for a face that keeps every electron's velocity along it, and 1 for a diffuse one, and it passes 1 where electrons are turned back. One minus it is the specularity that gives a thick film the same resistivity under Fuchs' boundary condition on this crystal's own Fermi surface. That isn't the one that the free-electron formula would fit, nor the share that keeps its wavevector. The added resistivity times the thickness is for one such face on a film that is much thicker than the mean free path, and doesn't depend on that path. Both are means over the current's directions in the face, unless one is named. A point defect's cross-section is the rise in drift_lost over the flat bare face's, times the area for each defect. The atoms are frozen. Left out are roughness on scales beyond the cell, any conduction by surface states or by a covering layer itself, collisions while an electron lingers at the face, and a thin film's own quantised bands. This method missed its lab check. The main method differed from 14 measured rises in resistivity of thin single-crystal films, of 6 elemental metals, by a factor of 1.8 on average (all too low), with a guessed roughness or cover and the other face diffuse. In the one magnet it was over fourfold too low. It differed from 12 measured effects of covering or roughening a face by a factor of 2.0 on average, and on differences between one metal's covers did hardly better than predicting none. Nearly all of those measurements are from one laboratory. No compound has a firm check. Earlier calculations of scattering at faces missed too. For adsorbates in eight small cells, a cutoff of 570 eV, a thicker slab and a denser self-consistent mesh each moved drift_lost by at most 1.5%, four times the summed k-points by at most 3% (but one bare face's by 7%), and a deeper and finer relaxation by at most 6%. Cells 1.5 times as wide moved it by at most 3% for four rough faces and by +13% for an oxidised one, and raised four lone adsorbates' cross-sections by 0 to 23%. A smearing of 0.2 eV can itself change a face's reflections. Quantum wave packets, in tight-binding models fitted to DFT, were run on wide unrelaxed films 4 to 10 nm thick, with a lifetime of 15 fs. Their rise over the bulk's resistivity was the following multiple of this model's for the same finite film: 1.07 to 1.4 for rough Cu(111) and Cu(100), 1.4 to 1.6 for rough Rh(111), 1.6 to 2.4 for rough Mo(100), 0.8 to 0.9 for flat Cu(111), 1.2 to 1.3 for flat Rh(111), and 1.6 to 1.9 for flat Mo(100). On flat Cu(100) they gave a rise of 2 to 4%, where this model gives under 0.5%."], "members": [{"member": "Ir(111)", "note": "It has one in each 102 Å².", "r²SCAN": 1.32, "PBEsol": 1.18, "LAK": 1.52, "PBEsol+SOC": 1.39}, {"member": "Ir(100)", "note": "It has one in each 118 Å².", "r²SCAN": 1.61, "PBEsol": 1.6, "LAK": 1.6, "PBEsol+SOC": 1.88}], "agreement": {"margin": 0.2, "all methods": {"on_each_member's_sign": {"agree": 2, "disagree": 0}, "on_each_pair's_order": {"agree": 0, "disagree": 0, "too_close_to_tell": 1}}, "PBEsol against r²SCAN": {"on_each_member's_sign": {"agree": 2, "disagree": 0}, "on_each_pair's_order": {"agree": 1, "disagree": 0}, "mean_difference": -0.075, "mean_absolute_difference_as_percent_of_the_mean_size": 5.1, "mean_absolute_difference_in_changes_between_members_as_percent_of_their_mean_size": 44.8}, "LAK against r²SCAN": {"on_each_member's_sign": {"agree": 2, "disagree": 0}, "on_each_pair's_order": {"agree": 0, "disagree": 0, "too_close_to_tell": 1}, "mean_difference": 0.095, "mean_absolute_difference_as_percent_of_the_mean_size": 7.2, "mean_absolute_difference_in_changes_between_members_as_percent_of_their_mean_size": 72.4}, "PBEsol+SOC against r²SCAN": {"on_each_member's_sign": {"agree": 2, "disagree": 0}, "on_each_pair's_order": {"agree": 1, "disagree": 0}, "mean_difference": 0.17, "mean_absolute_difference_as_percent_of_the_mean_size": 11.6, "mean_absolute_difference_in_changes_between_members_as_percent_of_their_mean_size": 69.0}}}]}